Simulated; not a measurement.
{"formula": "La2O2(SO4)", "space_group": "C2/c", "property": "sound speeds, the Debye temperature, and rough estimates of the thermal conductivity", "method": {"name": "Christoffel's equation for sound, starting from the crystal as relaxed in SCAN", "program": "VASP 6.6.1", "in_general": "The elastic constants, from strained cells in the ground state's own method, give the speeds and the Debye temperature. Cahill's model gives the conductivity of a glass, and Slack's formula a rough one for the crystal, with no scattering calculated and the anharmonicity guessed from Poisson's ratio. In our test on 51 measured crystals, with r²SCAN's elastic constants, Slack's was typically off by a factor of 2.6, either way. The ground state's own program gives the stresses. Our own scripts fit the elastic constants to them, and apply the published formulas."}, "values": {"longitudinal_sound_speed_of_a_polycrystal_in_km/s": null, "shear_sound_speed_of_a_polycrystal_in_km/s": null, "Debye_mean_of_the_sound_speeds_in_km/s": null, "highest_sound_speed_in_any_direction_in_km/s": null, "lowest_sound_speed_in_any_direction_in_km/s": null, "acoustic_impedance_of_a_polycrystal_in_MRayl": null, "Debye_temperature_from_the_elastic_constants_in_K": null, "least_lattice_thermal_conductivity_at_300_K_by_Cahill's_model_in_W/(m_K)": null, "lattice_thermal_conductivity_at_300_K_by_Slack's_formula_in_W/(m_K)": null}, "structure": {"cell": {"a": 14.371, "b": 4.271, "c": 8.361, "beta": 107.04}, "sites": [["La", "8f", 0.1674, 0.0058, 0.0837], ["S", "4e", 0, 0.4422, 0.25], ["O", "8f", 0.0013, 0.2385, 0.3943], ["O", "8f", 0.0888, 0.3652, 0.7926], ["O", "8f", 0.2471, 0.4857, 0.6233]], "relaxed_in": "SCAN", "starting_structure": "a calculated one from the Materials Project"}, "notes_on_the_results": {"notes": ["Sound, from the elastic constants by VASP's SCAN: not settled. Two cells with opposite strains lie on average 0.06 meV per atom lower than they would if their stress were linear in the strain, so the stresses give no reliable elastic constants. That happens where the atoms are about to shift off their places, and any strain of that kind tips them."]}, "run_times": {"this_calculation": ["The learned potential PET-OMat, finite-difference Hessian to precondition DFT's relaxation, 9 runs (18 atoms): 8 to 12 s each on 4 vCPUs (Intel Xeon), summing to 96 s.", "VASP, SCAN relaxation in a fixed cell for the elastic constants, 9 runs (18 atoms, 80 k-points): from 22 min (9 steps) to 82 min (6 steps) on 16 vCPUs, summing to 6.7 h.", "Together these used 108 vCPU-hours."]}}